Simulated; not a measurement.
{"formula": "NaBr", "space_group": "Fm-3m", "property": "the volume at which its energy is least, and the bulk modulus", "method": {"name": "AFQMC on the volume, starting from the crystal as relaxed in r²SCAN+rVV10", "program": "Our DFT code; VASP 6.6.1", "by_quantity": ["bulk modulus: AFQMC, under hydrostatic pressure; in a supercell of 8 atoms, carried to the infinite crystal by the RPA", "volume: AFQMC; in a supercell of 8 atoms, carried to the infinite crystal by the RPA"], "in_general": "Auxiliary-field quantum Monte Carlo (AFQMC), without a constraint, in a supercell of up to 168 electrons, carried to the infinite crystal by Hartree–Fock and the random-phase approximation (RPA). It takes three volumes, without vibrations. For twelve simple crystals its volumes lay 0.9% above the measurements in Goldzak et al. (2022) on average, and r²SCAN's 1.2%. Its bulk moduli missed by 2% (at most 8%), and r²SCAN's by 3%. Our DFT code does the random walk, with harder atomic datasets than a ground state's, at their own cutoff. VASP gives Hartree–Fock and the RPA. Our own scripts choose the supercells, extrapolate in the basis and the k-mesh, and add the parts.", "caveats": ["Our DFT code calculated the energy by auxiliary-field quantum Monte Carlo (AFQMC) at 23.19, 25.63 and 28.33 Å³ per atom, in a supercell of 8 atoms at one k-point, with a basis made from PBEsol's orbitals. VASP carried it to the infinite crystal by the random-phase approximation (RPA) on Hartree–Fock orbitals.", "The errors are judged from the walk's noise, and from our tests on other crystals against measurements and in larger supercells."]}, "notes": ["Our DFT code calculated the energy by auxiliary-field quantum Monte Carlo (AFQMC) at 23.19, 25.63 and 28.33 Å³ per atom, in a supercell of 8 atoms at one k-point, with a basis made from PBEsol's orbitals. VASP carried it to the infinite crystal by the random-phase approximation (RPA) on Hartree–Fock orbitals.", "The errors are judged from the walk's noise, and from our tests on other crystals against measurements and in larger supercells. The curve's shape is r²SCAN+rVV10's: the volume takes only its slope from AFQMC, and the bulk modulus its curvature too."], "values": {"volume_by_AFQMC_in_Å³_per_atom": 25.88, "correction_by_AFQMC_to_the_volume_in_%": 1, "bulk_modulus_by_AFQMC_in_GPa": 22}, "structure": {"cell": {"a": 5.897}, "sites": [["Na", "4a", 0, 0, 0], ["Br", "4b", 0.5, 0.5, 0.5]], "relaxed_in": "r²SCAN+rVV10", "starting_structure": "a measured one from the Crystallography Open Database"}, "notes_on_the_results": {"notes": ["Volume by AFQMC: 25.88 ± 0.34 Å³ per atom, with the atoms at rest, which is 1.0% larger than r²SCAN+rVV10's 25.63. That makes a = 5.916 ± 0.026 Å. The difference is no more than the error, so it doesn't settle which volume is the larger.", "Bulk modulus by AFQMC: 22 ± 3 GPa, at that volume. On the same path r²SCAN+rVV10 gives 24 GPa, at its own volume.", "From the smallest volume to the largest, AFQMC's energy changes by −11 meV per atom, and r²SCAN+rVV10's by −4. Of AFQMC's, Hartree–Fock gives −101, the RPA's correlation 82 and the walk 9.", "Found in the same way, and set against r²SCAN+rVV10's, the volume with Hartree–Fock alone is far over 5% larger, and with the RPA on Hartree–Fock orbitals it is about 2% larger."], "on_the_method": {"uncertainty_of_the_calculation": {"bulk modulus": "3.0 GPa", "volume": "0.34 Å³ per atom"}}}, "run_times": {"this_calculation": ["Our DFT code, PBEsol ground state (2 atoms, 80 k-points): 1 s on 4 vCPUs (Intel Xeon).", "Our DFT code, r²SCAN+rVV10 relaxation in a fixed cell, 3 runs (2 atoms, 9×9×9 k-mesh, 1 step): 3 s each on 4 vCPUs (Intel Xeon), summing to 9 s.", "Our DFT code, free-projection AFQMC energy with its PBEsol orbitals, 3 runs (8 atoms, 1 k-point, 56 correlated electrons, 182 orbitals, statistical error of 0.6 meV per atom): 5.0 to 13 min each on 32 vCPUs (Intel Xeon), summing to 27 min."]}}